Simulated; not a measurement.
{"formula": "Cu8Zn", "space_group": "I4/mmm", "property": "relaxed structure and formation energy", "method": {"name": "r²SCAN", "program": "dft", "known_error": "On alloys and other crystals with few anions or none in our tests, it missed measured formation enthalpies by 0.05 eV per atom and volumes by 1.5% on average. Its competing phases and elements may have used any of our builds. Put on one zero, their energies agreed within 0.13 meV per atom in nine of ten, but about one magnetic run in fifty ended in another state."}, "notes": ["A learned potential took the relaxation's first steps, and DFT finished it. No distortion of lower symmetry was looked for, except any that an order of spins or orbitals brings, so the crystal may be unstable against one.", "The hull is built from a list of measured and predicted phases of these elements, in the same method. Most of those were relaxed by a learned potential and then loosely by DFT, which in a few left the potential's cell as it was.", "In our tests the cohesive energies of 22 transition metals missed by 0.4 eV per atom on average, and a compound carries its elements' errors in proportion.", "The states at the Fermi level are averaged over about 0.1 eV.", "A label such as Cu1 counts that element's sites, in the structure's order.", "The formation energy is relative to fcc Cu and hcp Zn.", "Our list of phases has no other structure of this formula, so none was compared."], "values": {"formation_energy_eV_per_atom": -0.033, "energy_above_hull_meV_per_atom": 0, "cohesive_energy_eV_per_atom": 3.66, "band_gap_eV": 0.0, "states_at_fermi_level_per_eV_per_atom": 0.28, "unenhanced_sommerfeld_coefficient_mJ_per_K2_per_mol_of_atoms": 0.65, "density_g_per_cm3": 9.09, "volume_Å3_per_atom": 11.65, "magnetic_order": "none", "dimensions_of_bonding": 3, "is_polar": false, "nearest_neighbours_Å": {"Cu–Cu": 2.52, "Cu–Zn": 2.55}, "neighbours": {"Cu1": "10 Cu (4 at 2.53, 4 at 2.55 and 2 at 2.56 Å) and 2 Zn at 2.55 Å [cuboctahedron]", "Cu2": "11 Cu (1 at 2.52, 6 at 2.53 and 4 at 2.55 Å) and 1 Zn at 2.55 Å [cuboctahedron]", "Zn": "12 Cu at 2.55 Å [cuboctahedron]"}, "shortest_distances_of_other_pairs_Å": {"Zn–Zn": 3.61}, "lowest_mixture_of_other_formulas": [{"formula": "Cu", "share_of_atoms": 0.556}, {"formula": "Cu3Zn", "space_group": "Pm-3m", "share_of_atoms": 0.444, "formation_energy_eV_per_atom": -0.076, "structure_is_by_analogy": true}], "energy_above_that_mixture_meV_per_atom": 0}, "structure": {"cell": {"a": 7.625, "c": 3.606}, "sites": [["Cu", "8h", 0.3322, 0.3322, 0], ["Cu", "8i", 0.3348, 0, 0], ["Zn", "2a", 0, 0, 0]], "relaxed_in": "r²SCAN", "before_relaxation": {"source": "a calculated one from the Alexandria database", "space_group": "I4/mmm", "cell": {"a": 7.737, "c": 3.654}, "sites": [["Cu", "8h", 0.3321, 0.3321, 0], ["Cu", "8i", 0.3349, 0, 0], ["Zn", "2a", 0, 0, 0]]}}, "notes_on_the_results": {"notes": ["The relaxed crystal is itself among the listed phases, one from Alexandria.", "No lower state came from starting with parallel spins."]}, "run_times": {"relaxation_and_ground_state": ["The learned potential PET-MAD, first guess at the structure, which DFT may not use (9 atoms): 14 s on 4 vCPUs (AMD EPYC).", "r²SCAN single point, 5 runs (9 atoms): from 9 s (81 k-points, spin-polarised) to 23 s (1,029 k-points) on 4 vCPUs (AMD EPYC), summing to 68 s.", "r²SCAN relaxation (9 atoms, 360 k-points, 7 steps): 22 s on 4 vCPUs (AMD EPYC).", "r²SCAN relaxation (9 atoms, 1,029 k-points, 5 steps): 13 s on 16 vCPUs (AMD EPYC).", "r²SCAN single point with band energies (9 atoms, 375 k-points, bands at 229 k-points): 10 s on 16 vCPUs (AMD EPYC).", "Together these used 13 vCPU-minutes."]}}